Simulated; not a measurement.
{"series": "CH4* → CH3* + H* on PtSi(011)", "what_changes": "the layer that covers the face", "about": "These values are gathered from the members' own records, and the series may have further members that aren't given here. A pair of members is compared in the methods that have both. The methods disagree on it if two put it in opposite orders, each by more than any stated margin, and it's otherwise too close to tell if one is within that margin. Signs are counted likewise. A percentage is null where the mean size is within the margin. Agreement between methods doesn't show that they're right.", "quantities": [{"quantity": "the top above the free molecule, in eV", "methods_and_checks": ["Plane-wave PAW DFT. rev-vdW-DF2 made the structures and vibrations, from starts that learned potentials proposed, and r²SCAN+rVV10, optB88-vdW and RPBE are single points on those structures. optB88-vdW is close kin to rev-vdW-DF2, so their agreement shows little. RPBE has no dispersion, so it binds large fragments too weakly, to the slab and to each other. A star marks what is adsorbed. Energies are electronic, with no zero-point energy unless they say so. PET-MAD ran with D3 dispersion. A covered cell keeps its whole layer, and no barrier to getting through that is counted. Against 15 barriers of small molecules on Ru, Rh, Ir and NiAl, derived from measurements (three are those of functionals that match molecular beams, one of them RPBE), the mean absolute error was 0.41 eV (46% of the mean size) in rev-vdW-DF2, 0.50 (55%) in r²SCAN+rVV10, 0.35 (39%) in optB88-vdW and 0.16 (18%) in RPBE. On average rev-vdW-DF2 put the 7 from the gas 0.56 eV (77%) too low, the 5 splittings on the surface 0.29 eV (31%) too low and the 3 recombinations 0.28 eV (22%) too high. In rev-vdW-DF2, 29 differences between them of over 0.2 eV (0.87 on average) were 58% off, and 86% had the right sign. So rev-vdW-DF2 missed our pass mark (0.2 eV and 25%, with differences under 50% off and 85% right in sign). RPBE met it. Trends between faces are barely tested. No measured case had a halogen, a precursor or a large ligand, or was on Mo or a silicide. That check is of clean faces. Among spectators only two values were checked, water's binding among O on Ru and CO's barrier to burning among O on Rh (with 0.44 of a layer, against the measured 0.5), and the mean absolute error was 0.18 eV (20% of the mean size) in rev-vdW-DF2, 0.33 (37%) in r²SCAN+rVV10, 0.18 (21%) in optB88-vdW and 0.27 (30%) in RPBE. These are too few for a pass."], "members": [{"member": "none", "rev-vdW-DF2": 1.1, "r²SCAN+rVV10": 0.98, "optB88-vdW": 1.18, "RPBE": 1.51}, {"member": "CH3*, 6 in the cell, or 3.8 a nm²", "rev-vdW-DF2": 1.23, "r²SCAN+rVV10": 1.16, "optB88-vdW": 1.31, "RPBE": 1.72}], "agreement": {"margin": 0.05, "all methods but RPBE": {"on_each_member's_sign": {"agree": 2, "disagree": 0}, "on_each_pair's_order": {"agree": 1, "disagree": 0}}, "all methods": {"on_each_member's_sign": {"agree": 2, "disagree": 0}, "on_each_pair's_order": {"agree": 1, "disagree": 0}}, "r²SCAN+rVV10 against rev-vdW-DF2": {"on_each_member's_sign": {"agree": 2, "disagree": 0}, "on_each_pair's_order": {"agree": 1, "disagree": 0}, "mean_difference": -0.095, "mean_absolute_difference_as_percent_of_the_mean_size": 8.2, "mean_absolute_difference_in_changes_between_members_as_percent_of_their_mean_size": 38.5}, "optB88-vdW against rev-vdW-DF2": {"on_each_member's_sign": {"agree": 2, "disagree": 0}, "on_each_pair's_order": {"agree": 1, "disagree": 0}, "mean_difference": 0.08, "mean_absolute_difference_as_percent_of_the_mean_size": 6.9, "mean_absolute_difference_in_changes_between_members_as_percent_of_their_mean_size": 0.0}, "RPBE against rev-vdW-DF2": {"on_each_member's_sign": {"agree": 2, "disagree": 0}, "on_each_pair's_order": {"agree": 1, "disagree": 0}, "mean_difference": 0.45, "mean_absolute_difference_as_percent_of_the_mean_size": 38.6, "mean_absolute_difference_in_changes_between_members_as_percent_of_their_mean_size": 61.5}}}]}